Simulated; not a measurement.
{"formula": "Sc4PdCu3", "space_group": "P4/mmm", "property": "electric field gradients and quadrupole couplings", "method": {"name": "r²SCAN", "program": "our DFT code", "known_error": "In our tests on 74 crystals, 83 quadrupole couplings of various elements lay typically 10% from the measured ones, and within 25% four times in five, though small ones can be far off."}, "notes": ["The gradients are for atoms at rest. Vzz is the tensor's principal value of largest size. A coupling is the size of eQVzz/h, for the isotope's tabulated quadrupole moment Q (Stone, IAEA, INDC(NDS)-0833, 2021). A site's number counts its element's sites in the structure's order.", "The gradient at Pd is what is left of large parts that cancel. In our repeats of gradients over 0.3 × 10²¹ V/m² that passed our other checks, our DFT code's and VASP's sizes differed by over a quarter at 3 of 36 sites of Pd and 12 of 55 of Pt."], "caution": "Some of these results are doubtful; see the notes after them.", "values": {"sites": {"Sc1": {"Vzz_1e21_V_per_m2": -0.09, "asymmetry": 0.0, "isotope": "45Sc", "quadrupole_coupling_size_MHz": 0.456, "highest_NQR_line_MHz": 0.098}, "Sc2": {"Vzz_1e21_V_per_m2": 0.03}, "Pd": {"Vzz_1e21_V_per_m2": -1.57, "asymmetry": 0.0, "isotope": "105Pd", "quadrupole_coupling_size_MHz": 25.1, "highest_NQR_line_MHz": 7.53}, "Cu1": {"Vzz_1e21_V_per_m2": -0.13, "asymmetry": 0.0, "Vzz_axis": "along c", "isotope": "63Cu", "quadrupole_coupling_size_MHz": 0.704, "highest_NQR_line_MHz": 0.352}, "Cu2": {"Vzz_1e21_V_per_m2": 0.46, "asymmetry": 0.0, "Vzz_axis": "along c", "isotope": "63Cu", "quadrupole_coupling_size_MHz": 2.45, "highest_NQR_line_MHz": 1.23}}}, "structure": {"cell": {"a": 3.254, "c": 12.989}, "sites": [["Sc", "2g", 0, 0, 0.1282], ["Sc", "2g", 0, 0, 0.3757], ["Pd", "1c", 0.5, 0.5, 0], ["Cu", "1d", 0.5, 0.5, 0.5], ["Cu", "2h", 0.5, 0.5, 0.2522]], "relaxed_in": "r²SCAN", "starting_structure": "a calculated one from the Alexandria database"}, "ground_state": {"method": "r²SCAN", "program": "our DFT code", "energy_above_hull_meV_per_atom": 3, "magnetic_order": "none"}, "notes_on_the_results": {"notes": ["By Löwdin's projections, Cu1's d orbitals hold 9.69 electrons, and dxy + dx²−y² − (dxz + dyz)/2 − dz² is 0.00, with z along the axis of Vzz; Cu2's d orbitals hold 9.69 electrons, and dxy + dx²−y² − (dxz + dyz)/2 − dz² is 0.00, with z along the axis of Vzz. These counts move charge from anions to cations, so they compare only between sites with like neighbours, and to about 0.03 electron. A positive imbalance makes Vzz more positive, but uneven p orbitals, which aren't counted, often outweigh it.", "At Sc1, Sc2 and Pd, a coarser mesh of k-points may change the gradient by up to a quarter, or by 0.04 × 10²¹ V/m² where it is small.", "At Sc2 the asymmetry comes out as 0.00, and 45Sc's coupling and highest NQR line as 0.166 and 0.036 MHz. Only Vzz is given as a value, and it shows only that the gradient is near zero, since in a metal so small a one may be mostly the k-mesh's noise."]}, "run_times": {"this_property": ["Our DFT code, r²SCAN single point with electric field gradients (8 atoms, 2,888 k-points): 17 s on 16 vCPUs (AMD EPYC).", "Our DFT code, r²SCAN single point with electric field gradients (8 atoms, 1,350 k-points): 30 s on 4 vCPUs (AMD EPYC).", "Our DFT code, r²SCAN single point (8 atoms, 676 k-points): 27 s on 4 vCPUs (AMD EPYC).", "Together these used 8.3 vCPU-minutes."]}}